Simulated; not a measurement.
{"formula": "Y3GaS6", "space_group": "Cmc2_1", "property": "point defect", "of": {"defect": "Y on Ga's site"}, "method": {"name": "DD-RSH-CAM supercell at one k-point, with the atoms held where r²SCAN left them after a search in PBEsol, and corrected for its size", "program": "VASP 6.6.1, with our DFT code for the band gap and the permittivities, and pydefect 0.10.1 for the correction", "known_error": "This sort of defect wasn't checked systematically, but donors' levels deeper than 0.1 eV were 0.4 eV from measured ones on average, and anion vacancies' 0.2 eV."}, "notes": ["Charges from +2 to −2 were calculated, in a supercell of 60 atoms whose images lie 10.7 Å apart. There, at one mean-value k-point, away from Γ, VASP relaxed 17 defect structures with PBEsol, and then, with r²SCAN, the best at each charge that the defect held. A relaxation stops, often at its first step in the second functional, once it is predicted to gain under 4 meV more in the first or 8 meV in the second, and that gain is counted. One that runs out of steps may have up to 50 meV left. The size correction (after Kumagai and Oba) uses a static permittivity of 12.3 to 13.3 by axis.", "An electron that might trap itself beside it wasn't sought.", "The remaining notes are on the crystal's structure and ground state.", "The gap in r²SCAN is typically 20 to 30% too narrow, by our tests."], "caution": "Some of these results are doubtful; see the notes after them.", "structure": {"cell": {"a": 10.694, "b": 13.287, "c": 6.451}, "sites": [["Y", "4a", 0, 0.0984, 0], ["Y", "8b", 0.185, 0.4002, 0.0875], ["Ga", "4a", 0, 0.2996, 0.6251], ["S", "4a", 0, 0.2832, 0.2758], ["S", "4a", 0, 0.459, 0.7691], ["S", "8b", 0.1626, 0.03, 0.2928], ["S", "8b", 0.1647, 0.2331, 0.8025]], "relaxed_in": "r²SCAN", "starting_structure": "a calculated one from the Materials Project"}, "values": {"stable_charges": null, "transition_levels": null}, "ground_state": {"method": "r²SCAN", "program": "our DFT code", "energy_above_hull_meV_per_atom": 0, "magnetic_order": "none"}, "notes_on_the_results": {"notes": ["VASP then ran DD-RSH-CAM on five of the defect's structures and on the perfect cell, with the atoms held. Those are the states that were stable in r²SCAN or might become so, and the hybrid hasn't tested any other charge. The valence-band top is the perfect cell's highest level, moved by r²SCAN's step from its k-point to the true top, and the gap of 3.5 eV is DD-RSH-CAM's by our DFT code. DD-RSH-CAM's share of exact exchange falls from 100% at short range to 17% at long range, which is the inverse of the crystal's electronic permittivity, and is half way between at 0.4 Å.", "Its levels in DD-RSH-CAM aren't settled, since at a charge of +1 a carrier has a wide orbital, which in so small a cell gains up to 0.3 eV too much by exchange with itself.", "Counting from the valence-band top, the study from r²SCAN's energies, in HSE06's gap of 3.1 eV, has (+1/0) at 0.05 eV; (0/−2) at 2.66 eV. That puts (+1/0) 3.05 eV and (0/−2) 0.43 eV below HSE06's conduction-band bottom. That study's energy at a charge of +1 isn't plain r²SCAN's, whose self-interaction tends to spread a carrier. The trapped hole's energy is taken from its orbital, as calculated in the same structure without that carrier. Not all of that study's levels are settled.", "These further numbers aren't settled. By DD-RSH-CAM's own states, at +2, +1, 0, −1 and −2, (+2/+1) lies 0.07 eV above the valence-band top, (+1/0) lies 0.16 eV above the valence-band top and (0/−2) lies 0.57 eV below the conduction-band bottom. The energy of so spread a hole depends on the cell. At its one k-point, the perfect crystal's highest filled level lies 0.13 eV below the valence-band top, and the hole gains up to 0.27 eV by exchange with itself."]}, "run_times": {"this_property": ["Our DFT code, r²SCAN DFPT permittivity and Born charges with their ground state (20 atoms, 48 k-points, further k-points of its own for the field's response): 32 s on 16 vCPUs (AMD EPYC).", "Our DFT code, RPA@r²SCAN dielectric matrix at one q-point with its ground state (20 atoms, 2 k-points, 1,912 empty bands, 150 eV screening cutoff): 84 s on 16 vCPUs (AMD EPYC).", "Our DFT code, DD-RSH-CAM single point (20 atoms, 36 k-points): 1.8 min on 32 vCPUs (AMD EPYC).", "Our DFT code, DD-RSH-CAM's screened stand-in single point with band energies (20 atoms, 36 k-points, bands at 3 k-points): 2.5 min on 32 vCPUs (AMD EPYC).", "Our DFT code, r²SCAN single point (20 atoms, 24 k-points): 18 s on 4 vCPUs (AMD EPYC).", "Our DFT code, HSE06 single point with band energies (20 atoms, 36 k-points, bands at 3 k-points): 2.4 min on 32 vCPUs (AMD EPYC).", "Our DFT code, r²SCAN single point with band energies (20 atoms, 54 k-points, bands at 4 k-points): 39 s on 4 vCPUs (AMD EPYC).", "Our DFT code, r²SCAN DFPT Γ-point phonons, permittivity and Born charges with their ground state (20 atoms, 48 k-points, further k-points of its own for the field's response): 91 s on 16 vCPUs (AMD EPYC).", "pydefect, finite-size charge corrections, 28 runs: 2 to 4 s each on 4 vCPUs (AMD EPYC), summing to 71 s.", "Its runs, timed or not, include those on the perfect crystal, and the semilocal search for the defect's structures."]}}